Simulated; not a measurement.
{"formula": "CsTlTiCl6", "space_group": "P312", "property": "spin–orbit splittings at the band edges", "method": {"name": "r²SCAN with spin–orbit coupling", "program": "dft", "known_error": "In our tests on 11 semiconductors with no atom heavier than tellurium, r²SCAN's split-off energies were typically 5% under the measured ones (in Carrier and Wei, arXiv:cond-mat/0403409), while its gaps are usually too narrow, and its spin splittings have had only one test against measurement (Sakano et al., arXiv:1205.3005)."}, "notes": ["The bands, and so the gap, were made self-consistent with spin–orbit coupling, with no atom moved.", "Coordinates of k are in the reciprocal axes of the conventional cell.", "The remaining notes are on the crystal's structure and ground state.", "The gap of a halide in r²SCAN+rVV10 is typically 25 to 35% too narrow, by our tests."], "values": {"r²SCAN_gap_without_the_coupling_eV": 2.15, "r²SCAN_gap_with_the_coupling_eV": 2.12, "valence_top_at": "near k = (0.33, 0.33, 0.25)", "conduction_bottom_at": "near k = (0, 0, 0.42)", "valence_spin_splitting_meV": 33, "conduction_spin_splitting_meV": 2}, "structure": {"cell": {"a": 7.476, "c": 6.44}, "sites": [["Cs", "1a", 0, 0, 0], ["Tl", "1d", "1/3", "2/3", 0.5], ["Ti", "1f", "2/3", "1/3", 0.5], ["Cl", "6l", 0.4135, 0.0745, 0.7121]], "relaxed_in": "r²SCAN+rVV10", "starting_structure": "a calculated one from the Alexandria database"}, "ground_state": {"method": "r²SCAN+rVV10", "program": "dft", "energy_above_hull_meV_per_atom": 112, "magnetic_order": "none"}, "notes_on_the_results": {"notes": ["Without the coupling, neither edge is a threefold level that lies clear of the other bands, so no split-off energy is given.", "Spins at the valence edge: the band's two branches lie 33 meV apart, with their spins along [0 0 1]. The edge is a valley away from the k-points at which time reversal makes them meet, so it has no linear coefficient. Of such points the band comes nearest to the edge at L, 83 meV lower, near which its branches part by 2αk, with α of 0.11 eV Å roughly along [0 1 0] and next to nothing across it.", "Spins at the conduction edge: the band's two branches lie 1.7 meV apart. The edge lies 0.081 Å⁻¹ from A, where time reversal makes them meet, and 7.1 meV lower than the band there. That is more than the splitting, so the edge has been moved by something else, and no linear coefficient describes it."]}, "run_times": {"this_property": ["r²SCAN single point, 2 runs (9 atoms): 10 s (36 k-points) and 19 s (150 k-points) on 4 vCPUs (Intel Xeon).", "r²SCAN single point with band energies, 2 runs (9 atoms, 36 k-points): 17 s (bands at 25 k-points) and 23 s (bands at 50 k-points) on 4 vCPUs (Intel Xeon).", "r²SCAN+SOC single point with band energies (9 atoms, 36 k-points, with a search for the band edges over many further k-points): 11 s on 16 vCPUs (AMD EPYC).", "Together these used 7.5 vCPU-minutes."]}}